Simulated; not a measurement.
{"series": "Al adatoms on Ge(100), with different endings", "what_changes": "the surface's ending", "about": "These values are gathered from the members' own records, and the series may have further members that aren't given here. A pair of members is compared in the methods that have both. The methods disagree on it if two put it in opposite orders, each by more than any stated margin, and it's otherwise too close to tell if one is within that margin. Signs are counted likewise. A percentage is null where the mean size is within the margin. Agreement between methods doesn't show that they're right.", "quantities": [{"quantity": "adsorption energy, in eV", "methods_and_checks": ["Plane-wave PAW in the DFT code. Sites and paths were searched on a learned potential that was corrected to each member's first method, and were converged in every semilocal one, while any hybrid's values are single points. An adsorption energy is from the clean slab and the free atom, and is negative where the atom binds. Against 26 measured adsorption energies of metal atoms, nearly all on metals, r²SCAN+rVV10's median error is 26% (0.53 eV; always guessing the measured median gives 15%), and it binds too strongly in 21. That misses our mark of 10%."], "members": [{"member": "Ge(100)-(2×1), with one H on each dimer atom", "note": "Its own record lists a doubt, and the adatom is only metastable on the surface. Its lowest site has opened a bond of the surface's caps.", "r²SCAN+rVV10": -2.211, "rev-vdW-DF2": -2.039, "HSE06+D3(BJ)": -2.178}, {"member": "bare Ge(100), with buckled dimers (p(2×2))", "note": "Its own record lists a doubt.", "r²SCAN+rVV10": -3.102, "rev-vdW-DF2": -2.832, "PBEsol": -3.203, "HSE06+D3(BJ)": -2.821}], "agreement": {"margin": 0.02, "all methods": {"on_each_member's_sign": {"agree": 2, "disagree": 0}, "on_each_pair's_order": {"agree": 1, "disagree": 0}}, "rev-vdW-DF2 against r²SCAN+rVV10": {"on_each_member's_sign": {"agree": 2, "disagree": 0}, "on_each_pair's_order": {"agree": 1, "disagree": 0}, "mean_difference": 0.221, "mean_absolute_difference_as_percent_of_the_mean_size": 8.3, "mean_absolute_difference_in_changes_between_members_as_percent_of_their_mean_size": 11.0}, "HSE06+D3(BJ) against r²SCAN+rVV10": {"on_each_member's_sign": {"agree": 2, "disagree": 0}, "on_each_pair's_order": {"agree": 1, "disagree": 0}, "mean_difference": 0.157, "mean_absolute_difference_as_percent_of_the_mean_size": 5.9, "mean_absolute_difference_in_changes_between_members_as_percent_of_their_mean_size": 27.8}}}]}